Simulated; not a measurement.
{"formula": "DyNiP", "space_group": "P6_3/mmc", "property": "surface energy and work function", "of": {"face": "(1 0 -1 0)", "termination": "0.5 Dy (out of 2 Dy), with Ni (out of NiP) at 1.12 Å, P (out of NiP) at 2.23 Å, 1.5 Dy (out of 2 Dy) at 3.35 Å and NiP at 4.47 Å beneath it as cut"}, "method": {"name": "r²SCAN on a slab", "program": "our DFT code", "known_error": "In our r²SCAN tests, work functions were 0.2 eV too low on average and up to 0.7 (37 faces of 16 crystals), and five elements' mean surface energies within 21% of measurement; compounds' are untested."}, "notes": ["The slab has no spin, so any moment that Ni would take up at the face is left out.", "The surface stress is rough: in our test on one face of a metal, it went from 0.8 to 1.9 N/m with the mesh and the thickness.", "The cut isn't flat, but goes round some atoms.", "The cut breaks 20.1 Dy–Ni (2.92 to 2.99 Å), 20.1 Dy–P (2.93 to 2.97 Å) and 6.7 Ni–P (2.24 Å) bonds per nm², for the two new faces together.", "The slab is bare and stoichiometric. A learned potential (PET-OMat) chose its cut and starting positions, from which r²SCAN relaxed it. A reconstruction may have been missed, and no other thickness was tried.", "The remaining notes are on the crystal's structure and ground state.", "Dy is calculated as trivalent, with its 4f electrons held in the core, so their moment and levels are left out. Its PAW file is pslibrary's, regenerated with an added f projector that was set by agreement with VASP."], "values": {"surface_energy_J_per_m2": 1.95, "work_function_eV": 2.9, "tensile_surface_stress_averaged_over_directions_N_per_m": -0.6, "outer_atoms_move_out_from_slab_middle_A": {"Dy": -0.36}}, "structure": {"cell": {"a": 3.872, "c": 15.427}, "sites": [["Dy", "2a", 0, 0, 0], ["Dy", "2b", 0, 0, 0.25], ["Ni", "4f", "1/3", "2/3", 0.1284], ["P", "4f", "1/3", "2/3", 0.623]], "relaxed_in": "r²SCAN", "starting_structure": "a calculated one from the Materials Project", "slab": {"atoms": 48, "thickness_A": 13.4, "surface_cell": {"a": 3.87, "b": 15.43, "gamma": 90.0}}}, "ground_state": {"method": "r²SCAN", "program": "our DFT code", "energy_above_hull_meV_per_atom": 0, "magnetic_order_without_4f_moments": "none"}, "notes_on_the_results": {"notes": ["Another cut of this face gives 2.01 J/m²."]}, "run_times": {"this_property": ["The learned potential PET-OMat, first guess at the structure, which DFT may not use (12 atoms): 7 s on 4 vCPUs (AMD EPYC).", "The learned potential PET-OMat, screening and relaxations of candidate slabs, 3 runs (at most 112 atoms): from 20 s (1 face) to 3.3 min (14 faces) on 16 vCPUs, summing to 4.3 min.", "Our DFT code, r²SCAN relaxation in a fixed cell, 6 runs (cell with vacuum): from 14 s (12 atoms, 100 k-points, 5 steps) to 2.0 min (60 atoms, 20 k-points, 5 steps) on 16 vCPUs (AMD EPYC), summing to 7.0 min.", "Our DFT code, r²SCAN single point, 8 runs: from 41 s (12 atoms, 1,120 k-points) to 2.4 min (48 atoms, 56 k-points, cell with vacuum) on 16 vCPUs (AMD EPYC), summing to 11 min.", "Our DFT code, r²SCAN single point, 2 runs (12 atoms): 21 s (980 k-points) and 30 s (196 k-points, cell with vacuum) on 4 vCPUs (AMD EPYC).", "Together these used 6.1 vCPU-hours.", "These runs were for 6 cuts of its faces together."]}}